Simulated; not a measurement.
{"formula": "YMg2Zn10", "space_group": "Fmmm", "property": "orbital make-up of the electronic states", "method": {"name": "r²SCAN, with Löwdin's projections of the states", "program": "our DFT code", "known_error": "In our tests on 61 crystals, our DFT code and VASP agreed within 0.05 eV on a centre and 1 point on a share nine times in ten, but another choice of orbitals often changes a share by 10 to 60% of itself, and typically moves a centre by 0.1 eV, or by 0.3 for an early metal's d and 0.7 for a metal's p."}, "notes": ["Our DFT code projects the states on free atoms' orbitals, made orthogonal by Löwdin's method, and our own script averages over energy, so counts and shares are approximate.", "A shell's centre is the mean energy of the middle 80% of its filled states, over all its element's atoms, and its marks are the means around their 10% and 90% points. Its count includes its share of the bonds, so a formally empty shell has one too.", "In our tests against measurement (in arXiv:1505.05245 and arXiv:2007.11150), r²SCAN put the d states of Zn and Cd 1.6 to 3.2 eV too high.", "Energies are from the Fermi level, and states are counted down to −17 eV. A shell may have gaps between its marks, so its centre is a mean and needn't be a level. Weight in a distant band can pull a mark far out, and the centre too.", "Densities of states are of both spins, and are converged to about 5%, except beside narrow peaks and in dips. Those at the Fermi level are averaged over about 0.1 eV, so beside a steep edge they take in its tail.", "The d shell of Y is wide enough to take in part of the neighbours' states, so its weight in the filled states and at the Fermi level can be too high."], "caution": "Some of these results are doubtful; see the notes after them.", "values": {"filled_shells": {"Y 4d": {"electrons_per_atom": 3.1, "centre_eV": -1.89, "lower_mark_eV": -6.1, "upper_mark_eV": -0.3}, "Zn 3d": {"electrons_per_atom": 10.0, "centre_eV": -7.63, "lower_mark_eV": -8.3, "upper_mark_eV": -7.1}}, "states_at_the_fermi_level_per_eV_per_atom": 0.22, "mean_states_per_eV_per_atom_in_ranges_from_the_fermi_level": {"−1.5 to 0 eV": 0.35, "−0.3 to 0 eV": 0.27, "0 to 0.3 eV": 0.2, "0 to 1.5 eV": 0.23}, "shares_at_the_fermi_level_percent": {"Y 4d": 27, "Zn 3d": 2, "the rest": 72}, "states_at_the_fermi_level_per_eV_per_atom_of_its_element": {"Y 4d": 0.77, "Zn 3d": 0.005}}, "structure": {"cell": {"a": 5.438, "b": 12.244, "c": 12.732}, "sites": [["Y", "4a", 0, 0, 0], ["Mg", "8d", 0.25, 0, 0.25], ["Zn", "8e", 0.25, 0.25, 0], ["Zn", "16m", 0, 0.1096, 0.3963], ["Zn", "16m", 0, 0.1833, 0.1721]], "relaxed_in": "r²SCAN", "starting_structure": "a calculated one from the Alexandria database"}, "ground_state": {"method": "r²SCAN", "program": "our DFT code", "energy_above_hull_meV_per_atom": 95, "magnetic_order": "none"}, "notes_on_the_results": {"notes": ["Within 1.5 eV of the Fermi level the density of states, per eV and atom and averaged over about 0.1 eV, is highest (0.40) at −0.95 eV. Within 1.5 eV of the Fermi level it is lowest (0.20) at +0.20 eV.", "The rest of the states lies in shells that aren't named, such as most elements' outer s, or in no orbital, as between the atoms. At the Fermi level it is so large that the named shells are a poor description. Most metals' empty p shells aren't projected on, so their neighbours' counts and shares take in part of that weight."]}, "run_times": {"this_property": ["Our DFT code, r²SCAN single point with density of states (13 atoms, 8×8×8 k-mesh, 14×14×14 k-mesh for the density of states): 47 s on 16 vCPUs (AMD EPYC)."]}}